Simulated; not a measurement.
{"layers_of": "tmeda", "formula": "C6H16N2", "series": "Only the coverage changes.", "abbreviations": {"tmeda": "tetramethylethylenediamine, C6H16N2"}, "face": "NiSi₂(111)", "about": "Part of a network of reactions for the thermal atomic layer deposition of NiSi2 on itself. The slab was cut from the crystal at rev-vdW-DF2's lattice (a = 5.437 Å), and is 10.9 Å thick, with its lowest 50% of atoms held and Si outermost. In rev-vdW-DF2 it had the lowest surface energy of 18 endings of 9 low-index faces that aren't polar, each in its smallest cell, at chemical potentials midway between those of the film's equilibria with its two neighbouring solids. In rev-vdW-DF2's tests of this slab with Cl, CO and an adatom, a finer k-mesh than the energies' moved an energy of adsorption by up to 0.02 eV (2.5%), a wider cell (where the site was the same) by 0.009 eV (1.1%), and more held layers by 0.01 eV (1.2%), where the percentages are of those energies' mean size.", "method": "Plane-wave PAW DFT in our DFT code. rev-vdW-DF2 made the structures and vibrations, from starts that learned potentials proposed, and r²SCAN+rVV10, optB88-vdW and RPBE are single points on those structures. optB88-vdW is close kin to rev-vdW-DF2, so their agreement shows little. RPBE has no dispersion, so it binds large fragments too weakly, to the slab and to each other. A star marks what is adsorbed. Energies are electronic, with no zero-point energy unless they say so. PET-MAD ran with D3 dispersion. The slab is Ni36Si72, with its lowest 54 atoms held, in a cell of 1.15 nm² by 30 Å, with a dipole correction. Its k-mesh is 2×2 shifted for structures and 3×3 shifted for energies, which are extrapolated from a Gaussian smearing of 0.2 eV. Each energy had a search for lower electronic states. rev-vdW-DF2's also tested for a magnet, and the other methods have spin only where it found one. Each layer is the lowest that was found with every copy whole and touching the slab, and with no atom of the slab over about 1.8 Å from its site. It has to repeat with the cell, so an order that doesn't fit is missed. Copies may not come within bonding distance, of about 1.25 single bonds, except by metal, Si or B atoms, or as bare P. Nothing here tests a layer against breaking up, or against a compound of the film. The cell holds only a few copies, and some counts can't pack evenly in it. So where the binding jumps, and by how much, depends on the cell as well as on the ligand. ", "known_errors": ["Against 9 binding energies of H, O and small molecules on Ru, Rh and Ir, derived from measurements, the mean absolute error was 0.33 eV (29% of the mean size) in rev-vdW-DF2, 0.49 (43%) in r²SCAN+rVV10, 0.33 (29%) in optB88-vdW and 0.29 (25%) in RPBE. In rev-vdW-DF2, all of them were too strong. RPBE's error is mostly that of NH₃ and two alkanes, which it binds too weakly or not at all. In rev-vdW-DF2, 7 differences between them of over 0.2 eV (0.61 on average) were 25% off, and 100% had the right sign. So rev-vdW-DF2 missed our pass mark (0.2 eV and 25%, with differences under 50% off and 85% right in sign). Trends between faces are barely tested. No measured case had a halogen, a precursor or a large ligand, or was on Mo or a compound.", "Against the 7 densest layers seen in vacuum on Ru and Rh, the mean absolute error was 0.10 of a layer (17% of the mean size) in rev-vdW-DF2, 0.14 (23%) in r²SCAN+rVV10, 0.10 (17%) in optB88-vdW and 0.08 (14%) in RPBE. Ours end where one more molecule binds by under 30 kT, partly at assumed temperatures, and Cl's and Br's were 56% and 31% too dense in rev-vdW-DF2, though slow sticking may limit the measured ones. Against 2 measured falls of binding with coverage on Ru, the mean absolute error was 0.18 eV (41% of the mean size) in rev-vdW-DF2, 0.15 (34%) in r²SCAN+rVV10, 0.18 (40%) in optB88-vdW and 0.07 (16%) in RPBE. So rev-vdW-DF2 met our pass mark (20% in the layers, and 0.2 eV and 50% in the falls). No measured case was of a large ligand, or on Mo or a compound.", "For 42 random fragments and faces, a search twice as long from another seed differed by 0.010 eV a copy on average over 216 counts (4% of their mean change with coverage), and 0.24 at worst, where no atom of the slab had moved by over 0.8 Å. Where one had, it was 0.037 eV a copy on average over 69 counts (11% of their mean change with coverage), and 0.23 at worst.", "In 54 random cases with no spin in the narrower cells, VASP's r²SCAN+rVV10 gave the changes in a copy's mean energy with coverage within 0.011 eV of this program's on average (2.4% of their mean size), and 0.05 eV at worst."], "search": "At each count the learned potential PET-MAD began 64 to 96 relaxations, of ordered and random arrangements and of changes to the lowest. Another learned potential also ranked the lowest, with short anneals. DFT relaxed up to 4 of each count, and a lower one may exist.", "reaction": "tmeda(g) → tmeda*", "how_to_read": "A further copy's energy is the mean for those added since the row before. Structures have z from the clean slab's highest atom, and leave out H. Distances between copies leave out H.", "clean_face_in_rev-vdW-DF2": {"sides_Å": [[11.53, 0.0], [-5.77, 9.99]], "repeats_of_its_smallest_cell": 9, "work_function_eV": 4.74, "highest_atoms_Å": "Si 0.06 2.19 -1.44; Si -1.87 5.52 -1.44; Si -3.79 8.85 -1.44; Si 3.90 2.19 -1.44; Si 1.98 5.52 -1.44; Si 0.06 8.85 -1.44; Si 7.75 2.19 -1.44; Si 5.82 5.52 -1.44; Si 3.90 8.85 -1.44; Ni 1.98 1.08 -0.72; Ni 0.06 4.41 -0.73; Ni -1.87 7.74 -0.72; Ni 5.82 1.08 -0.72; Ni 3.90 4.41 -0.72; Ni 1.98 7.74 -0.72; Ni 9.67 1.08 -0.72; Ni 7.75 4.41 -0.72; Ni 5.82 7.74 -0.72; Si 5.82 9.96 0.00; Si 9.67 3.30 0.00; Si 7.75 6.63 0.00; Si -1.87 9.96 0.00; Si 1.98 3.30 0.00; Si 0.06 6.63 0.00; Si 1.98 9.96 0.00; Si 5.82 3.30 0.00; Si 3.90 6.63 0.00"}, "layers": [{"copies": 1, "per_nm²": 0.9, "each_further_copy_eV": {"rev-vdW-DF2": -1.52, "r²SCAN+rVV10": -1.73, "optB88-vdW": -1.59, "RPBE": 0.17, "range": "1.90 eV, 152% of their mean size (0.21 eV without RPBE)", "signs": "differ, but only by RPBE's"}, "in_rev-vdW-DF2": {"copies_by_their_bonds": {"N to 1 Si (×2)": 1}, "bonds_to_the_slab_Å": {"N–Si": "2.14 to 2.27"}, "mean_bader_charge_e": 0.01, "work_function_eV": 2.88, "largest_move_of_a_slab_atom_Å": 0.04, "structure_Å": "C 2.37 2.12 2.89; N 1.93 3.41 2.31; C 2.87 4.48 2.72; C 0.57 3.82 2.73; C -0.48 2.72 2.58; N -1.84 3.22 2.17; C -2.20 4.54 2.74; C -2.85 2.22 2.60"}}, {"copies": 2, "per_nm²": 1.7, "each_further_copy_eV": {"rev-vdW-DF2": -1.01, "r²SCAN+rVV10": -1.07, "optB88-vdW": -1.2, "RPBE": -0.09, "range": "1.11 eV, 132% of their mean size (0.19 eV without RPBE)", "signs": "agree"}, "mean_of_all_copies_eV": {"rev-vdW-DF2": -1.27, "r²SCAN+rVV10": -1.4, "optB88-vdW": -1.4, "RPBE": 0.04}, "in_rev-vdW-DF2": {"copies_by_their_bonds": {"N to 1 Si": 2}, "bonds_to_the_slab_Å": {"N–Si": "2.13 to 2.14"}, "to_the_nearest_other_copy_Å": "3.70", "mean_bader_charge_e": -0.05, "work_function_eV": 2.78, "largest_move_of_a_slab_atom_Å": 0.04, "structure_Å": "C 8.97 2.25 5.83; N 8.79 2.36 4.39; C 9.45 1.26 3.70; C 7.37 2.45 4.06; C 7.18 2.73 2.57; N 5.85 3.28 2.18; C 5.66 4.67 2.65; C 4.74 2.43 2.65; C -3.20 7.62 4.16; N -1.97 7.08 4.72; C -2.11 6.86 6.14; C -1.55 5.84 4.06; C -1.23 5.95 2.57; N 0.04 6.63 2.17; C 0.10 8.05 2.62; C 1.23 5.91 2.67"}}, {"copies": 3, "per_nm²": 2.6, "each_further_copy_eV": {"rev-vdW-DF2": -1.25, "r²SCAN+rVV10": -1.38, "optB88-vdW": -1.47, "RPBE": 0.5, "range": "1.97 eV, 171% of their mean size (0.22 eV without RPBE)", "signs": "differ, but only by RPBE's"}, "mean_of_all_copies_eV": {"rev-vdW-DF2": -1.26, "r²SCAN+rVV10": -1.39, "optB88-vdW": -1.42, "RPBE": 0.19}, "in_rev-vdW-DF2": {"copies_by_their_bonds": {"N to 1 Si": 3}, "bonds_to_the_slab_Å": {"N–Si": "2.15 to 2.16"}, "to_the_nearest_other_copy_Å": "3.58 to 3.60", "mean_bader_charge_e": -0.06, "work_function_eV": 2.15, "largest_move_of_a_slab_atom_Å": 0.05, "structure_Å": "C 4.50 2.89 2.64; N 5.83 3.34 2.17; C 6.07 4.72 2.62; C 6.91 2.41 2.59; C 7.38 2.48 4.04; N 6.41 2.13 5.07; C 6.93 2.45 6.39; C 6.01 0.73 4.99; C 0.35 7.99 2.64; N 0.08 6.61 2.17; C 1.16 5.71 2.63; C -1.26 6.12 2.59; C -1.44 5.69 4.04; N -1.27 6.72 5.07; C -1.26 6.12 6.39; C -2.29 7.75 4.97; C 1.08 -0.95 2.64; N 0.02 -0.04 2.17; C -1.30 -0.53 2.62; C 0.26 1.37 2.59; C -0.04 1.74 4.03; N 0.77 1.08 5.06; C 0.23 1.38 6.38; C 2.17 1.46 4.98"}}], "denser_layers": "With 4 copies PET-MAD's relaxations left no such layer: a copy rose out of contact with the slab (30 starts); two copies came within bonding distance (2 starts). DFT didn't try that count. So the last row is where the search ended, and a real layer may saturate before or after it.", "unevenness": "In rev-vdW-DF2 these counts lie above patches of a thinner and a denser layer: 2 (0.12 eV a cell). Either the copies gather into islands, or the cell or the search missed a lower arrangement.", "whether_the_methods_agree_on_further_copies": {"margin_eV": 0.05, "on_each_member's_sign": {"agree": 1, "disagree": 2}, "on_each_pair's_order": {"agree": 1, "disagree": 2}}, "run_times": ["a search for a fragment's layers with the learned potential PET-MAD (228 atoms): 4,274 s on 16 vCPUs (AMD EPYC).", "anneals by molecular dynamics, and relaxations with a learned potential, and not DFT, 3 runs (132 to 180 atoms): 65 to 75 s each on one shared H100.", "relaxations with a learned potential, and not DFT, 3 runs (132 to 180 atoms): 1 to 2 s each on one shared H100.", "rev-vdW-DF2 relaxation of a slab in our DFT code, 12 runs (108 to 180 atoms): 33 to 624 s each on 16 vCPUs (AMD EPYC, Intel Xeon).", "rev-vdW-DF2 single point on a slab in our DFT code, with a search for lower electronic states, 5 runs (108 to 180 atoms): 26 to 1,838 s each on 16 vCPUs (AMD EPYC, Intel Xeon).", "r²SCAN+rVV10 single point on a slab in our DFT code, with a search for lower electronic states, 4 runs (108 to 180 atoms): 154 to 244 s each on 16 vCPUs (AMD EPYC).", "optB88-vdW single point on a slab in our DFT code, with a search for lower electronic states, 4 runs (108 to 180 atoms): 47 to 100 s each on 16 vCPUs (AMD EPYC, Intel Xeon).", "RPBE single point on a slab in our DFT code, with a search for lower electronic states, 4 runs (108 to 180 atoms): 34 to 126 s each on 16 vCPUs (AMD EPYC, Intel Xeon)."]}